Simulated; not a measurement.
{"formula": "CaY2HfAs4", "space_group": "P2/m", "property": "plasma frequency and Fermi velocity", "method": {"name": "r²SCAN", "program": "The DFT code and BoltzTraP2 26.3.1", "known_error": "In our tests on 28 metals, its plasma frequencies missed the measured ones by 13% in the median and were mostly too high, most of all in the magnets Fe and FeSn, at 1.7 and 2.6 times the measured."}, "notes": ["BoltzTraP2 interpolated the bands from 13051 irreducible k-points. The sums over the Fermi surface are at 300 K, without spin–orbit coupling. The plasma frequency is Drude's, unscreened. All electrons are taken to have one mean free path λ, which isn't calculated. Correlations that make electrons heavier are left out."], "values": {"plasma_frequency_eV": 2.02, "rms_fermi_velocity_1e5_m_per_s": 5.61, "resistivity_times_mean_free_path_1e-16_ohm_m2": 70.4, "lowest_plasma_frequency_eV": 1.95, "highest_plasma_frequency_eV": 2.07, "resistivity_times_mean_free_path_along_best_axis_1e-16_ohm_m2": 67.2, "resistivity_times_mean_free_path_along_worst_axis_1e-16_ohm_m2": 74.8}, "structure": {"cell": {"a": 6.976, "b": 4.045, "c": 7.057, "beta": 109.02}, "sites": [["Ca", "1a", 0, 0, 0], ["Y", "1e", 0.5, 0.5, 0], ["Y", "1g", 0.5, 0, 0.5], ["Hf", "1f", 0, 0.5, 0.5], ["As", "2m", 0.237, 0, 0.7352], ["As", "2n", 0.245, 0.5, 0.2622]], "relaxed_in": "r²SCAN", "starting_structure": "a calculated one from the Alexandria database"}, "ground_state": {"method": "r²SCAN", "program": "dft", "energy_above_hull_meV_per_atom": 57, "magnetic_order": "none"}, "notes_on_the_results": {"notes": ["The plasma frequency is 2.07 eV along b, 2.03 at 2° from a and 1.95 at 2° from the normal to the ab plane, with a root mean square of 2.02. On their own k-mesh, these sums have 0.12 states per eV and atom at the Fermi level.", "The resistivity times λ is 67.2 × 10⁻¹⁶ Ω m² along b, 69.6 at 5° from a and 74.8 at 5° from the normal to the ab plane, with a harmonic mean of 70.4."]}, "run_times": {"this_property": ["r²SCAN single point with band energies, 18 runs (8 atoms, 240 k-points): from 11 s (bands at 298 k-points) to 47 s (bands at 2,194 k-points) on 16 vCPUs (AMD EPYC), summing to 8.8 min.", "BoltzTraP2, band interpolation and Boltzmann transport, 4 runs (8 atoms, 5 bands): from 3 s (298 irreducible k-points) to 24 s (2,194 irreducible k-points) on 4 vCPUs (AMD EPYC), summing to 37 s.", "BoltzTraP2, band interpolation and Boltzmann transport, 2 runs (8 atoms, 5 bands): 93 s (6,168 irreducible k-points) and 11 min (13,051 irreducible k-points) on 32 vCPUs (AMD EPYC).", "Together these used 9.2 vCPU-hours."]}}